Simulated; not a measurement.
{"formula": "Mg2CuAg", "space_group": "P4/mmm", "property": "orbital make-up of the electronic states", "method": {"name": "r²SCAN, with Löwdin's projections of the states", "program": "our DFT code", "known_error": "In our tests on 61 crystals, our DFT code and VASP agreed within 0.05 eV on a centre and 1 point on a share nine times in ten, but another choice of orbitals often changes a share by 10 to 60% of itself, and typically moves a centre by 0.1 eV, or by 0.3 for an early metal's d and 0.7 for a metal's p."}, "notes": ["Our DFT code projects the states on free atoms' orbitals, made orthogonal by Löwdin's method, and our own script averages over energy, so counts and shares are approximate.", "A shell's centre is the mean energy of the middle 80% of its filled states, over all its element's atoms, and its marks are the means around their 10% and 90% points. Its count includes its share of the bonds, so a formally empty shell has one too.", "Energies are from the Fermi level, and states are counted down to −12 eV. A shell may have gaps between its marks, so its centre is a mean and needn't be a level. Weight in a distant band can pull a mark far out, and the centre too.", "Densities of states are of both spins, and are converged to about 5%, except beside narrow peaks and in dips. Those at the Fermi level are averaged over about 0.1 eV, so beside a steep edge they take in its tail."], "caution": "Some of these results are doubtful; see the notes after them.", "structure": {"cell": {"a": 3.187, "c": 6.54}, "sites": [["Mg", "2g", 0, 0, 0.2329], ["Cu", "1c", 0.5, 0.5, 0], ["Ag", "1d", 0.5, 0.5, 0.5]], "relaxed_in": "r²SCAN", "starting_structure": "a calculated one, made by putting other elements into a structure from the Materials Project or the Crystallography Open Database and relaxing it with the learned potential PET-OMat"}, "values": {"filled_shells": {"Cu 3d": {"electrons_per_atom": 9.9, "centre_eV": -3.12, "lower_mark_eV": -3.7, "upper_mark_eV": -2.6}, "Ag 4d": {"electrons_per_atom": 9.9, "centre_eV": -5.44, "lower_mark_eV": -6.1, "upper_mark_eV": -4.6}}, "states_at_the_fermi_level_per_eV_per_atom": 0.27, "mean_states_per_eV_per_atom_in_ranges_from_the_fermi_level": {"−1.5 to 0 eV": 0.32, "−0.3 to 0 eV": 0.3, "0 to 0.3 eV": 0.26, "0 to 1.5 eV": 0.25}, "shares_at_the_fermi_level_percent": {"Cu 3d": 5, "Ag 4d": 2, "the rest": 93}, "states_at_the_fermi_level_per_eV_per_atom_of_its_element": {"Cu 3d": 0.053, "Ag 4d": 0.025}}, "ground_state": {"method": "r²SCAN", "program": "our DFT code", "energy_above_hull_meV_per_atom": 30, "magnetic_order": "none"}, "notes_on_the_results": {"notes": ["Within 1.5 eV of the Fermi level the density of states, per eV and atom and averaged over about 0.1 eV, is highest (0.35) at −1.05 eV. Within 1.5 eV of the Fermi level it is lowest (0.23) at the upper end of that range.", "The rest of the states lies in shells that aren't named, such as most elements' outer s, or in no orbital, as between the atoms. At the Fermi level it is so large that the named shells are a poor description. Most metals' empty p shells aren't projected on, so their neighbours' counts and shares take in part of that weight."]}, "run_times": {"this_property": ["Our DFT code, r²SCAN single point with density of states (4 atoms, 726 k-points, 4,410-point k-mesh for the density of states): 20 s on 4 vCPUs (AMD EPYC)."]}}